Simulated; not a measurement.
{"step": "CHC* → CH* + C*", "covered_by": "O*, 4 in the cell, or 3.9 a nm²", "face": "Ru(0001)", "about": "Part of a network of reactions for the thermal atomic layer deposition of Ru on itself. The slab was cut from the crystal at rev-vdW-DF2's lattice (a = 2.711, c = 4.276 Å), and is 6.4 Å thick, with its lowest 50% of atoms held. In rev-vdW-DF2's tests of this slab with Cl, CO and an adatom, a finer k-mesh than the energies' moved an energy of adsorption by up to 0.01 eV (0.5%), a wider cell (where the site was the same) by 0.01 eV (0.6%), and more held layers by 0.07 eV (3.3%), where the percentages are of those energies' mean size.", "method": "Plane-wave PAW DFT in our DFT code. rev-vdW-DF2 made the structures and vibrations, from starts that learned potentials proposed, and r²SCAN+rVV10, optB88-vdW and RPBE are single points on those structures. optB88-vdW is close kin to rev-vdW-DF2, so their agreement shows little. RPBE has no dispersion, so it binds large fragments too weakly, to the slab and to each other. A star marks what is adsorbed. Energies are electronic, with no zero-point energy unless they say so. PET-MAD ran with D3 dispersion. The slab is Ru64, with its lowest 32 atoms held, in a cell of 1.02 nm² by 22.5 Å, with a dipole correction. Its k-mesh is 2×2 shifted for structures and 3×3 shifted for energies, which are extrapolated from a Gaussian smearing of 0.2 eV. Each energy had a search for lower electronic states. rev-vdW-DF2's also tested for a magnet, and the other methods have spin only where it found one. In a bond or a structure the slab's atoms are marked (s) and the layer's (l), and z is from the slab's highest atom under the layer alone. Atoms count as bonded within 1.22 times the sum of their covalent radii plus 0.1 Å, and hollows of different stacking aren't told apart. Wavenumbers are with the slab held still, so by the reduced mass the stretch of a bond to one of its atoms is too low, by up to about half where that atom is much the lighter. The layer is held still too, so the stretch of a heavy atom's bond to one of its light atoms can be several times too low. The layer's copies are spectators, and whatever the equation names is added to them. Every structure has that same count, which stay whole on the slab but are arranged anew, and its energy is taken against the layer alone, as its own search arranged it, which needn't be the lowest way. What is added can squeeze the spectators into the rest of a small cell, which can cost more than on a wide face at this coverage. Only a metal atom that is added, bare or in a complex, may bond to spectators, and not if one of its ligands is their like. Any other bond to one counts as another species, and so as another step. Whether such a layer would form, or last at a process's temperature, isn't tested here. Each reactant and product is at its lowest found, in a cell of its own with the whole layer.", "the_layer_alone_in_rev-vdW-DF2": {"copies_by_their_bonds": {"O to 3 Ru": 4}}, "search": "The learned potential PET-MAD began 18 scans and 40 guesses with the bonds half made, tried tops in 112 further arrangements of the spectators, and refined the lowest. DFT tried 3 of its lowest paths, and a lower one may exist. Moves between sites, of the spectators too, are taken to be faster than the step.", "known_errors": ["Against 15 barriers of small molecules on Ru, Rh, Ir and NiAl, derived from measurements (three are those of functionals that match molecular beams, one of them RPBE), the mean absolute error was 0.41 eV (46% of the mean size) in rev-vdW-DF2, 0.50 (55%) in r²SCAN+rVV10, 0.35 (39%) in optB88-vdW and 0.16 (18%) in RPBE. On average rev-vdW-DF2 put the 7 from the gas 0.56 eV (77%) too low, the 5 splittings on the surface 0.29 eV (31%) too low and the 3 recombinations 0.28 eV (22%) too high. In rev-vdW-DF2, 29 differences between them of over 0.2 eV (0.87 on average) were 58% off, and 86% had the right sign. So rev-vdW-DF2 missed our pass mark (0.2 eV and 25%, with differences under 50% off and 85% right in sign). RPBE met it. Trends between faces are barely tested. No measured case had a halogen, a precursor or a large ligand, or was on Mo or a silicide.", "That check is of clean faces. Among spectators only two values were checked, water's binding among O on Ru and CO's barrier to burning among O on Rh (with 0.44 of a layer, against the measured 0.5), and the mean absolute error was 0.18 eV (20% of the mean size) in rev-vdW-DF2, 0.33 (37%) in r²SCAN+rVV10, 0.18 (21%) in optB88-vdW and 0.27 (30%) in RPBE. These are too few for a pass.", "A lower arrangement may exist. A fragment that is no step's reactant has seldom had such a start.", "Of 161 random states and tops on covered faces, a search twice as long from another seed found one lower by over 0.1 eV for 29 (18%), by 1.12 eV at most, and only a higher one for 25. It found one for 1 of the 2 that had none.", "In 14 random cases with no spin in the narrower cells, VASP's r²SCAN+rVV10 gave the saddles' heights over their two ends within 0.008 eV of this program's on average (1.0% of their mean size), and 0.04 eV at worst."], "outcome": "The top is a saddle that was converged on DFT's forces, with a negative curvature along its mode. DFT relaxations from its two sides gave the structures before and after it. Those could stop at 0.05 eV/Å, so either may be a shelf and no true minimum.", "top_above_the_reactants_eV": {"covered": {"rev-vdW-DF2": 1.23, "r²SCAN+rVV10": 1.3, "optB88-vdW": 1.23, "RPBE": 1.23, "range": "0.07 eV, 6% of their mean size (0.07 eV without RPBE)"}, "clean": {"rev-vdW-DF2": 1.04, "r²SCAN+rVV10": 1.07, "optB88-vdW": 1.03, "RPBE": 1.05}}, "top_above_the_products_eV": {"covered": {"rev-vdW-DF2": 0.96, "r²SCAN+rVV10": 1.02, "optB88-vdW": 0.96, "RPBE": 0.93, "range": "0.09 eV, 9% of their mean size (0.06 eV without RPBE)"}, "clean": {"rev-vdW-DF2": 1.35, "r²SCAN+rVV10": 1.48, "optB88-vdW": 1.36, "RPBE": 1.31}}, "reaction_energy_eV": {"covered": {"rev-vdW-DF2": 0.27, "r²SCAN+rVV10": 0.27, "optB88-vdW": 0.27, "RPBE": 0.31, "range": "0.04 eV, 14% of their mean size (0.00 eV without RPBE)", "signs": "agree"}, "clean": {"rev-vdW-DF2": -0.3, "r²SCAN+rVV10": -0.41, "optB88-vdW": -0.32, "RPBE": -0.26}}, "rise_of_the_top_from_the_clean_face_eV": {"rev-vdW-DF2": 0.83, "r²SCAN+rVV10": 0.97, "optB88-vdW": 0.85, "RPBE": 0.85, "range": "0.14 eV, 16% of their mean size (0.14 eV without RPBE)", "signs": "agree"}, "rates": {"about": "By transition-state theory, at kT/h over the highest in free energy of the top and the two sides, with no tunnelling, diffusion or count of equivalent paths. Where two fragments meet, a constant is per site, and is to be multiplied by both coverages. The adsorbate's atoms vibrate harmonically on a rigid slab, with imaginary modes and those under 50 cm⁻¹ raised to that, which understates the entropy of what is loosely bound. They leave out the layer's own vibrations and the entropy of its arrangements.", "°C": [200, 300, 400], "forward": {"rev-vdW-DF2_zero_point_change_to_the_top_eV": -0.05, "rev-vdW-DF2_prefactor_over_the_top_at_300_°C_per_s": "4.7e+12", "log10_rate_constant_per_s": {"rev-vdW-DF2": [0.1, 2.3, 3.9], "r²SCAN+rVV10": [-0.6, 1.7, 3.4], "optB88-vdW": [0.1, 2.3, 3.9], "RPBE": [0.0, 2.3, 3.8], "range": [0.7, 0.6, 0.5], "range_without_RPBE": [0.7, 0.6, 0.5]}}, "backward": {"rev-vdW-DF2_zero_point_change_to_the_top_eV": -0.02, "rev-vdW-DF2_prefactor_over_the_top_at_300_°C_per_s": "8.9e+12", "log10_rate_constant_per_s": {"rev-vdW-DF2": [3.0, 4.7, 6.0], "r²SCAN+rVV10": [2.3, 4.2, 5.5], "optB88-vdW": [3.0, 4.8, 6.0], "RPBE": [3.3, 5.0, 6.2], "range": [1.0, 0.8, 0.7], "range_without_RPBE": [0.7, 0.6, 0.5]}}}, "in_rev-vdW-DF2": {"apart": {"CHC*": "C to 3 Ru (×2)", "CH*": "C to 3 Ru", "C*": "C to 3 Ru"}, "along_the_path": {"before": {"eV_against_the_top_on_the_structures_mesh": -1.23, "parting_C1–C2_Å": 1.38, "bonded": "C to 3 Ru (×2)"}, "top": {"eV_against_the_top_on_the_structures_mesh": 0.0, "parting_C1–C2_Å": 2.16, "bonded": "C to 3 Ru; C to 2 Ru"}, "after": {"eV_against_the_top_on_the_structures_mesh": -0.84, "parting_C1–C2_Å": 2.86, "bonded": "C to 3 Ru (×2)"}}, "at_the_top": {"bonds_to_the_slab_Å": {"C1–Ru(s)": [1.91, 1.95, 2.0], "C2–Ru(s)": [1.91, 2.05]}, "own_bonds_Å": {"C2–H3": 1.1}, "bader_charge_e": -0.9, "bader_charges_e": {"C1": -0.59, "C2": -0.42, "H3": 0.12}, "work_function_eV": {"the_layer_alone": 5.46, "with_it": 5.49}, "wavenumbers_cm-1": "252i 368 410 469 542 621 686 812 3044", "to_the_nearest_spectators_Å": ["C2–O(l) 3.59", "C2–O(l) 4.18", "C1–O(l) 4.62"], "structure_Å": "C1 0.00 0.00 1.09; C2 -2.05 0.62 1.41; H3 -1.98 0.64 2.50; Ru(s) -1.50 -0.83 0.07; Ru(s) -0.12 1.64 0.05; Ru(s) 1.32 -0.84 0.00; Ru(s) -2.82 1.58 -0.05; O(l) -5.57 -0.02 1.16; O(l) -2.73 4.73 1.18; O(l) -0.11 -4.62 1.26"}}, "run_times": ["a search for a fragment's layers with the learned potential PET-MAD (82 atoms): 707 s on 16 vCPUs (AMD EPYC).", "anneals by molecular dynamics, and relaxations with a learned potential, and not DFT (68 atoms): 100 s on one shared H100.", "relaxations with a learned potential, and not DFT (68 atoms): 1 s on one shared H100.", "rev-vdW-DF2 relaxation of a slab in our DFT code, 4 runs (68 atoms): 27 to 46 s each on 16 vCPUs (AMD EPYC).", "rev-vdW-DF2 single point on a slab in our DFT code, with a search for lower electronic states, 3 runs (68 to 71 atoms): 15 to 391 s each on 16 vCPUs (AMD EPYC, Intel Xeon).", "a search for a fragment's poses with the learned potential PET-MAD (67 atoms): 72 s on 16 vCPUs (AMD EPYC).", "a search for a step's saddles with the learned potential PET-MAD, 2 runs (67 to 71 atoms): 222 to 706 s each on 16 vCPUs (AMD EPYC, Intel Xeon).", "a search for a fragment's poses among spectators with the learned potential PET-MAD (71 atoms): 159 s on 16 vCPUs (AMD EPYC).", "rev-vdW-DF2 search for a saddle and its ends in our DFT code, with the learned potential PET-MAD choosing the steps (71 atoms): 2,237 s on 16 vCPUs (Intel Xeon).", "r²SCAN+rVV10 single point on a slab in our DFT code, with a search for lower electronic states, 2 runs (68 to 71 atoms): 116 to 206 s each on 16 vCPUs (AMD EPYC, Intel Xeon).", "optB88-vdW single point on a slab in our DFT code, with a search for lower electronic states, 2 runs (68 to 71 atoms): 42 to 70 s each on 16 vCPUs (AMD EPYC, Intel Xeon).", "RPBE single point on a slab in our DFT code, with a search for lower electronic states, 2 runs (68 to 71 atoms): 25 to 73 s each on 16 vCPUs (AMD EPYC, Intel Xeon).", "rev-vdW-DF2 force constants of an adsorbate by finite differences in our DFT code (71 atoms): 243 s on 16 vCPUs (AMD EPYC)."]}